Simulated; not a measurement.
{"formula": "CoFe2(PO4)3", "space_group": "R-3c", "property": "electric field gradients and quadrupole couplings", "method": {"name": "r²SCAN+U (U = 2.3 eV on Co and 2.5 eV on Fe)", "program": "dft", "known_error": "In our tests on 74 crystals, none a known magnet or with a U, 83 quadrupole couplings lay typically 10% from the measured ones, but small ones can be far off, and in four salts with nearly degenerate d orbitals Fe's Mössbauer splittings were mostly 1.6 to 3 times too large."}, "notes": ["The gradients are for atoms at rest. Vzz is the tensor's principal value of largest size. A coupling is the size of eQVzz/h, for the isotope's tabulated quadrupole moment Q (Stone, IAEA, INDC(NDS)-0833, 2021). A site's number counts its element's sites in the structure's order.", "The gradients are those of the magnetic state, whose order, uneven filling of the orbitals or slight distortion can give a site a gradient or an asymmetry that the structure's symmetry forbids. Where it makes a site's atoms differ, the largest is given. An NQR line leaves out the hyperfine field of that order, which would split it.", "The remaining notes are on the crystal's structure and ground state.", "In our tests on oxides, the gap in r²SCAN with a U missed measured ones by 0.5 eV on average, and was about as often too wide as too narrow.", "r²SCAN+U can choose the wrong magnetic order, or give one to a crystal that really has none."], "caution": "The crystal's structure or ground state is in some doubt; see the notes after the results.", "values": {"sites": {"Co": {"Vzz_1e21_V_per_m2": -20.9, "asymmetry": 0.05, "Vzz_axis": "along c", "isotope": "59Co", "quadrupole_coupling_size_MHz": 213, "highest_NQR_line_MHz": 45.5}, "Fe": {"Vzz_1e21_V_per_m2": 2.24, "asymmetry": 0.02}, "P": {"Vzz_1e21_V_per_m2": 1.96, "asymmetry": 0.41}, "O1": {"Vzz_1e21_V_per_m2": 9.63, "asymmetry": 0.71, "isotope": "17O", "quadrupole_coupling_size_MHz": 5.96, "highest_NQR_line_MHz": 1.65}, "O2": {"Vzz_1e21_V_per_m2": 10.3, "asymmetry": 0.08, "isotope": "17O", "quadrupole_coupling_size_MHz": 6.39, "highest_NQR_line_MHz": 1.91}}}, "structure": {"cell": {"a": 8.566, "c": 20.042}, "sites": [["Co", "6b", 0, 0, 0], ["Fe", "12c", 0, 0, 0.1457], ["P", "18e", 0.2983, 0, 0.25], ["O", "36f", 0.0099, 0.177, 0.9285], ["O", "36f", 0.0128, 0.2053, 0.3121]], "relaxed_in": "r²SCAN+U (U = 2.3 eV on Co and 2.5 eV on Fe)", "starting_structure": "a calculated one from the Alexandria database"}, "ground_state": {"method": "r²SCAN+U", "program": "dft", "energy_above_hull_meV_per_atom": 60, "magnetic_order": "antiferromagnetic", "kind_of_order_is_decided_in_this_method": false}, "notes_on_the_results": {"notes": ["By Löwdin's projections, Co's d orbitals hold 6.86 electrons, and dxy + dx²−y² − (dxz + dyz)/2 − dz² is −0.57, with z along the axis of Vzz. These counts move charge from anions to cations, so they compare only between sites with like neighbours, and to about 0.03 electron. A positive imbalance makes Vzz more positive, but uneven p orbitals, which aren't counted, often outweigh it.", "The remaining notes are on the crystal's structure and ground state.", "The magnetic order is undecided, since the runs disagree on how the lowest states rank.", "Against the structure on which the magnetic orders were first compared, the lowest one's relaxation strains the crystal by up to 2.2% and shifts atoms by up to 0.09 Å.", "The electrons with a U may settle in several states, and this is the lowest that a search found in this cell."]}, "run_times": {"this_property": ["r²SCAN+U single point with electric field gradients (36 atoms, 105 k-points, spin-polarised): 96 s on 16 vCPUs (AMD EPYC).", "r²SCAN+U single point (36 atoms, 105 k-points, spin-polarised): 2.1 min on 16 vCPUs (AMD EPYC).", "Together these used 59 vCPU-minutes."]}}